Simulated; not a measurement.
{"formula": "CrTa6C3S6", "space_group": "C2/m", "property": "plasma frequency and Fermi velocity", "method": {"name": "r²SCAN", "program": "The DFT code and BoltzTraP2 26.3.1", "known_error": "In our tests on 28 metals, its plasma frequencies missed the measured ones by 13% in the median and were mostly too high, most of all in the magnets Fe and FeSn, at 1.7 and 2.6 times the measured."}, "notes": ["BoltzTraP2 interpolated the bands from 1726 irreducible k-points. The sums over the Fermi surface are at 300 K, without spin–orbit coupling. The plasma frequency is Drude's, unscreened. All electrons are taken to have one mean free path λ, which isn't calculated. Correlations that make electrons heavier are left out.", "These are the figures of the magnetic order that is given, and can change much with that order.", "The remaining notes are on the crystal's structure and ground state.", "r²SCAN can give a metal moments that are too large, or that the real one lacks, and can choose the wrong order."], "values": {"plasma_frequency_eV": 2.94, "rms_fermi_velocity_1e5_m_per_s": 4.49, "resistivity_times_mean_free_path_1e-16_ohm_m2": 27.4, "lowest_plasma_frequency_eV": 1.43, "highest_plasma_frequency_eV": 3.49, "resistivity_times_mean_free_path_along_best_axis_1e-16_ohm_m2": 19.9, "resistivity_times_mean_free_path_along_worst_axis_1e-16_ohm_m2": 83.9}, "structure": {"cell": {"a": 5.739, "b": 9.948, "c": 8.792, "beta": 102.55}, "sites": [["Cr", "2a", 0, 0, 0], ["Ta", "4i", 0.123, 0, 0.3719], ["Ta", "8j", 0.1228, 0.3338, 0.3669], ["C", "2d", 0, 0.5, 0.5], ["C", "4h", 0, 0.17, 0.5], ["S", "4i", 0.275, 0, 0.8251], ["S", "8j", 0.2258, 0.1667, 0.1771]], "relaxed_in": "r²SCAN", "starting_structure": "a calculated one from the Materials Project"}, "ground_state": {"method": "r²SCAN", "program": "dft", "energy_above_hull_meV_per_atom": 7, "magnetic_order": "antiferromagnetic"}, "notes_on_the_results": {"notes": ["The plasma frequency is 3.49 eV along b, 3.42 along a and 1.43 normal to the ab plane, with a root mean square of 2.94. On their own k-mesh, these sums have 0.25 states per eV and atom at the Fermi level.", "The resistivity times λ is 19.9 × 10⁻¹⁶ Ω m² along b, 21.1 along a and 83.9 normal to the ab plane, with a harmonic mean of 27.4."]}, "run_times": {"this_property": ["r²SCAN single point with band energies, 12 runs (32 atoms, 240 k-points, spin-polarised): from 1.8 min (bands at 82 k-points) to 5.1 min (bands at 320 k-points) on 16 vCPUs (AMD EPYC), summing to 47 min.", "BoltzTraP2, band interpolation and Boltzmann transport, 4 runs (32 atoms): from 6 s (16 bands, 82 irreducible k-points) to 19 s (18 bands, 1,726 irreducible k-points) on 4 vCPUs (AMD EPYC), summing to 39 s.", "Together these used 13 vCPU-hours."]}}